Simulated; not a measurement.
{"material": "amorphous Sn₇₁Ga₂₉ oxide", "nominal_atomic_percent": {"Ga": 10.16, "O": 64.97, "Sn": 24.87}, "how_its_cells_were_made": "The learned potential PET-MAD-S 1.6 cooled 6 melts of about 99 atoms (starting temperature 3200 to 3700 K) at 71 to 730 K/ps, with its pressure corrected to DFT's, to 45% of their starting temperature, and then to 300 K in a few ps. VASP, in r²SCAN+rVV10 without spin, then relaxed each glass's atoms and volume at 0 K. Springs kept the hot anions from pairing. So fast a quench leaves more disorder than a real glass has, and the composition may really crystallise or unmix.", "cell": "Number 2 of 6. One cell's values scatter about the glass's.", "atoms_in_the_cell": {"Ga": 10, "O": 65, "Sn": 25}, "structure": {"method": "A learned potential's quench, last relaxed in r²SCAN+rVV10 by our DFT code.", "cubic_cell_side_angstrom": 10.78, "positions_angstrom": {"Ga": [[4.93, 0.94, 10.47], [8.88, 10.36, 8.27], [10.21, 6.53, 7.87], [4.95, 8.75, 0.79], [8.25, 2.09, 10.1], [3.09, 9.17, 5.23], [8.87, 3.24, 5.48], [3.3, 3.97, 4.98], [0.7, 6.02, 1.5], [3.27, 0.67, 1.93]], "O": [[8.14, 1.44, 5.72], [7.86, 4.73, 6.07], [0.44, 7.53, 2.55], [1.45, 8.35, 4.75], [9.49, 5.84, 1.51], [7.32, 6.75, 3.34], [10.59, 3.02, 6.23], [0.57, 9.75, 1.02], [4.53, 8.77, 4.27], [9.64, 9.28, 3.49], [8.82, 8.52, 1.04], [7.04, 9.73, 7.66], [4.7, 7.11, 1.67], [6.86, 3.11, 3.4], [2.21, 10.53, 6.07], [1.8, 1.63, 1.25], [6.91, 6.4, 10.25], [1.27, 7.04, 10.7], [8.74, 8.93, 9.36], [6.64, 1.21, 0.34], [8.98, 0.53, 0.25], [2.31, 3.21, 8.91], [4.77, 1.14, 8.65], [3.42, 8.21, 6.93], [7.46, 9.14, 4.95], [6.17, 9.39, 2.18], [8.13, 4.05, 9.01], [10.26, 2.32, 9.82], [9.54, 6.77, 4.55], [10.26, 1.83, 1.93], [4.19, 2.3, 0.75], [7.88, 0.46, 3.02], [0.61, 8.05, 8.33], [6.06, 2.76, 7.18], [2.03, 2.72, 3.98], [9.56, 6.63, 9.68], [0.19, 4.85, 8.82], [5.93, 6.61, 7.73], [4.78, 1.07, 3.02], [9.9, 10.05, 6.74], [4.55, 4.51, 6.61], [1.01, 1.26, 7.54], [0.74, 4.3, 0.73], [5.21, 4.29, 9.22], [10.68, 10.39, 9.36], [4.0, 10.35, 0.58], [2.9, 6.03, 8.41], [3.24, 5.1, 0.49], [8.43, 7.17, 7.3], [8.06, 1.23, 8.46], [2.5, 9.84, 9.01], [9.61, 3.42, 3.79], [8.25, 3.36, 0.72], [2.97, 2.62, 6.25], [2.78, 5.78, 5.16], [5.93, 4.79, 1.5], [0.07, 0.52, 4.37], [2.51, 10.36, 3.23], [4.37, 4.28, 3.51], [0.34, 5.83, 6.49], [5.66, 6.45, 5.14], [6.37, 9.24, 10.4], [5.33, 0.38, 5.67], [4.4, 7.64, 10.02], [1.06, 5.13, 3.15]], "Sn": [[7.58, 10.19, 1.03], [10.41, 8.43, 10.37], [0.83, 3.2, 2.47], [5.46, 6.03, 3.14], [9.09, 7.45, 2.7], [4.09, 2.96, 7.96], [6.65, 4.6, 7.72], [2.71, 7.93, 8.98], [4.14, 6.43, 6.59], [1.89, 4.95, 9.88], [0.82, 6.43, 4.72], [6.45, 0.82, 7.19], [0.2, 0.83, 0.26], [7.04, 8.01, 8.84], [8.54, 5.2, 10.64], [1.03, 10.05, 7.67], [7.68, 6.96, 5.43], [0.32, 2.99, 8.16], [8.45, 2.39, 2.53], [0.79, 9.51, 3.1], [5.29, 2.93, 2.25], [5.0, 5.75, 10.72], [9.0, 10.56, 4.9], [5.83, 10.25, 3.99], [1.36, 1.55, 5.53]]}}, "density": {"method": "The volume that VASP's r²SCAN+rVV10 gave after the learned potential's quench.", "known_error": "It was 4% from the measured density (root mean square) in 45 oxide glasses and dense films.", "g_per_cm3": 6.24}, "thermal_conductivity": {"method": "Calculated by the harmonic theory of Allen and Feldman, in r²SCAN+rVV10 without spin, by our plane-wave PAW DFT code. That relaxed the cell's atoms again at its volume, to 0.003 eV/Å, and found its force constants by perturbation theory, at 500 eV and Γ. They were interpolated to 4×4×4 wavevectors, with the long-ranged forces of the Born charges. A mode's diffusivity sums its couplings to the others by the heat flux, and we gave that sum's delta function a Gaussian's standard deviation of 1.1 meV, which is four spacings of the lower half of the modes. The modes have Bose–Einstein statistics, and the structure is frozen at every temperature. Anharmonicity, the long free paths of sound waves, any electrons' heat and a film's interfaces are left out.", "known_error": "It usually reads low, and it failed its check on films. For about 55 bulk oxide glasses at room temperature, it gave a median 0.8 of the measured value, and 0.65 to 1.1 for eight in ten. About a quarter of those were measured as diffusivities, which we multiplied by our own heat capacities. For 19 oxide and nitride films the median was 0.8 too, but that range was 0.5 to 1.6, and it predicted the changes between one laboratory's films no better than assuming none. In–Zn and In–Ga–Zn oxides read 0.45 to 0.75, and no oxide of Hf or Zr could be checked. Other temperatures are nearly unchecked, and the cold values can be much lower still, as Si₃N₄'s was at 100 K.", "at_300_k_w_per_m_k": 0.811, "along_x_y_and_z_at_300_k_w_per_m_k": [0.754, 0.828, 0.85], "by_temperature_w_per_m_k": {"100 K": 0.439, "150 K": 0.589, "200 K": 0.691, "250 K": 0.761, "300 K": 0.811, "400 K": 0.872, "500 K": 0.905, "600 K": 0.925}}, "dielectric_response": {"method": "Perturbation theory in r²SCAN+rVV10 by our DFT code, on a shifted 2×2×2 mesh, with the ions' part from the harmonic modes at Γ. One soft mode can dominate that part in a cell.", "known_error": "These weren't themselves checked against measurements. In 356 oxide cells both constants were a median 2% above those of a method in VASP, whose static constant erred by about 25% against measured oxides. That one was 1.6 to 1.8 times too high for five of nine films with much La or Zr, and only 0.4 to 0.6 of the four highest measured constants, those of Nb₂O₅, SrTa₂O₆, LaLuO₃ and a bismuth borate.", "electronic_dielectric_constant": 4.19, "static_dielectric_constant": 15.3, "mean_born_charges_e": {"Ga": 3.09, "O": -2.05, "Sn": 4.1}}, "notes_on_the_results": {"remarks": ["1 of the 6 melts showed Bragg peaks at first, and ended amorphous only when cooled again, faster."]}, "run_times": ["r²SCAN+rVV10 relaxation, perturbation theory with a field and Allen–Feldman sums in our DFT code (100 atoms): 780 s on 16 vCPUs (AMD EPYC)."]}